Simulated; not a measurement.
{"title": "Selective deposition: Mo(CO)₆ [hexacarbonylmolybdenum] on a layer of the inhibitor pyrrole on bare Mo(110)", "layer": {"each_molecule_binds_by": "pyrrole → C₄H₄N* + ½ H₂", "molecules_in_the_full_cell": 7, "molecules_per_nm2": 4.6, "note": "The layer is taken as given here, whether or not it would form and last at a process's temperature."}, "notation": "A star marks what is bound to the surface, and an inhibitor's group is written as its formula in square brackets.", "series": [{"series": "Selective deposition: Mo(CO)₆ [hexacarbonylmolybdenum] on a layer of pyrrole on each surface", "what_changes": "the surface"}, {"series": "Selective deposition: each precursor on a layer of pyrrole on bare Mo(110)", "what_changes": "the precursor"}, {"series": "Selective deposition: Mo(CO)₆ [hexacarbonylmolybdenum] on a layer of each inhibitor on bare Mo(110)", "what_changes": "the inhibitor"}], "method": {"slab": "The slab was cut from the bulk crystal, with 4 atomic layers. The lowest 2 are held at the bulk's places. Its pattern was then repeated in a wider cell. Learned potentials proposed the layer's packing. For this record DFT relaxed all but the 44 held atoms of the slab's 151 (Mo₈₈C₂₈H₂₈N₇), in a periodic cell of 12.96 by 13.34 Å at 117° (1.54 nm²) that is 30 Å high. Those atoms and that height are the full layer's.", "dft": "Plane-wave PAW DFT, with a cutoff of 540 eV (around which the plane waves fade out), a 2×2 mesh of k-points shifted from Γ by 0.5 and 0.5 of a step, Gaussian smearing of 0.2 eV and a dipole correction. Each gas is one molecule in a box, at the same cutoff. Structures were converged on r²SCAN+rVV10's own forces, to 0.05 eV/Å, or at worst 0.1, unless a doubt says otherwise, by our optimiser, in which a learned potential only chooses the next point. Each energy is then a single point with a search for lower electronic states, magnetic ones included. The values in optB88-vdW and rev-vdW-DF2 are such single points on r²SCAN+rVV10's structures, and not those methods' own minima or saddles.", "search": "The structures were proposed by the potential PET-MAD (PET-MAD-S 1.6, learned from r²SCAN without spin), with D3(BJ) added. For binding, the whole precursor was dropped on the layer from up to 32 starts, and the lowest were briefly annealed with the layer. A reaction's own start counts as bound too, unless the potential's way in to it has a hump that would hinder it. A lower start behind such a hump is noted, or listed as a reaction if it binds by over 1.8 eV. Each search's energies count from the lowest, in DFT, of a few forms of the layer alone, among them any lower one that it had itself made. These reactions were searched, unless a note says otherwise: the sort that is fastest on the clean face and up to two others, at the roomiest places that the layer leaves, and the likeliest of a few sorts of attack on the inhibitor. For each, the precursor was lowered into the layer from up to 32 starts, held with its bonds half made, and annealed. The lowest structures were climbed to saddles, or scanned along those bonds. Where the top was low, the precursor was also drawn back out by stages, to look for a higher point on its way in. DFT then converged the best path's top and its products, but didn't follow the path between them. A saddle has a negative curvature in DFT along the reacting bonds, and may have soft unstable motions besides. Where none was reached, the top is a structure that springs held, without the springs' energy, which can lie above or below the true saddle. Where the way in has a top too, the values are for the one whose free energy at 500 K is estimated to be higher, and each rate takes whichever is higher by its own method and temperature. A second learned potential also annealed some of the best structures, and its structure is used where DFT found that clearly lower. A lower pose or path, or another reaction altogether, may exist.", "states": "All of these are r²SCAN+rVV10's, unless a key names another method. An atom's number is its place in the cell, and a bonded neighbour is any atom within about 1.3 times the sum of the covalent radii, which at a saddle can be a mere contact. Energies count from the surface before the step, with any arriving gas far away. The dipole is the whole cell's, and is positive where its positive end is on top. The room above a site is the mean distance to the inhibitors' nearest heavy atom from points 1.5, 3 and 4.5 Å above it, each counted up to 6 Å. Positions are those of the precursor and the atoms that hold it, with the vacuum along +z.", "rates": "Rates are by transition-state theory, from each named method's energies on r²SCAN+rVV10's structures, with a value for each temperature. The spread is the range of the methods' logarithms. rev-vdW-DF2 and optB88-vdW are close kin, so their agreement shows little. Gases are ideal, with their translation, rigid rotation, symmetry number and spin. Estimated vibrations come from a rule of ours, which turns a gas's rigid motions into soft vibrations and is fitted to calculated ones, so their prefactors are only typical ones. On 919 calculated states, most of them outside that fit, it misses the free energy's thermal part by 12% on average (about 13-fold in a rate at 280 °C), and by far more with bulky ligands, so it's shifted to match a like calculated state where there is one. For a bulky precursor that is bonded or reacting on an insulator's layer, that shift instead comes from fits of ours to how tightly its structure is held, made on about 4,000 calculated states. With each face left out in turn, they miss those states' thermal part by 5% on average (about threefold in a rate at 250 °C). They're less sure in the most crowded states, and at a top that is no saddle. On a conductor's layer the same fits are used, and are less sure, since they were made on insulators. They're corrected there by half of their mean miss on the clean face, for that precursor or else for others. Every site is taken to cover 0.2 nm², to match the calculated one, to ignore its neighbours and to trap each molecule that strikes it while it's empty. Desorption follows from that by detailed balance. “At once” marks a constant over kT/h, about 10¹³ s⁻¹, where this theory fails and no spread is given. A reaction's rate is how fast an unreacted site is converted for good, if that were its only reaction. A product can fall back until its by-product leaves, or until a further step uses it up, which is assumed to take a second. Only the time that a site spends unreacted is counted, so a rate can exceed that step's. The rate includes the wait for a molecule, so it can't exceed the collisions, and methods that all reach that limit may still differ on the barrier. Tunnelling, other conformers and a weakly bound molecule's free gliding are left out, so the spread isn't the whole error. These are single steps on an ideal face, and not rates of growth."}, "known_errors": ["A second check judged r²SCAN+rVV10's mean errors by pass marks that we fixed beforehand. Its measurements are mostly of small molecules, and its desorptions mostly of weakly bound ones, near 200 K. The 55 free-energy barriers to desorption from metals were 22% off, mostly too high, which passes, but is no better than guessing one value for all (rev-vdW-DF2 was 30% off, mostly too low, and misses). Without Au and Ag r²SCAN+rVV10's error is 32%, which would miss. The 31 on bare oxides and graphite were 18% off, which passes (rev-vdW-DF2 was 29% off, and misses). The 20 prefactors of desorption were 1.5 decades off, mostly too high, which only just passes, but is no better than guessing one value for all. The 16 free-energy barriers to a first reaction on metals were 26% off, mostly too low, which misses (rev-vdW-DF2 was 26% off, mostly too low, and misses). The 14 free-energy barriers to a layer's decomposition on metals were 51% off, mostly too high, which misses, and is no better than guessing one value for all (rev-vdW-DF2 was 50% off, and misses). The worst was four times too high, in a perfect layer that left its fragments no free site, and 3 more layers gave no value. The 10 chances that a precursor reacts at a collision were 4.2 decades off, too high in 8, which misses, and is no better than guessing one value for all (rev-vdW-DF2 was 4.0 decades off, too high in 8, and misses). About half of those references are our estimates from the dose that saturates a face, whereas the calculation is for its best site. The 12 chances that H₂ or CH₄ reacts at a collision with a metal were 1.6 decades off, too high in 12, which passes (rev-vdW-DF2 was 1.0 decades off, too high in 10, and passes). The 43 full layers' densities were 27% off, which misses. On metals the outcome was right for 42 of 43 molecules that react on heating, and 18 of 27 that leave whole, which misses. Another 5 of its slowest cases hadn't ended. No rate was checked for a precursor of Mo, Ru or Hf, on a native oxide, or for any precursor on a layer.", "The layer is one packing in a small periodic cell, on an ideal slab, and a missing molecule repeats in every cell. A real layer has a range of gaps, and boundaries and dirt, and can spread aside to make room. A co-reactant can also change it, as by hydrolysing a silane's remaining ligands. So these numbers don't say whether a real film grows. No barrier in a layer has been checked against a measurement.", "Forty cases on layers were searched again, from another seed and with twice the effort. In r²SCAN+rVV10, 76 bound states moved by 0.06 eV on average (5% of the binding), and three were lower by 0.2 to 0.9 eV. 126 reactions' tops moved by 0.15 eV (13% of their mean distance from the gas's level): 12 were lower by 0.2 to 1.3 eV, and 14 higher by 0.2 to 1.0. Both searches share their potentials and their rules for sites, and can miss the same path.", "Outside the rates, energies are electronic ones, extrapolated to no smearing, with no zero-point, thermal or entropy terms and no spin–orbit coupling. They hold for this slab and coverage, and the slab's size wasn't varied for this case.", "These are calculated steps on ideal slabs, and no forecast of whether or where a film grows, even where the methods agree. A rule that we built on such steps called 22 of 50 published cases of selective deposition rightly (44%), where always saying “no selectivity” gets 25."], "on_the_full_layer": {"the_layer_alone": {"room_above_the_roomiest_site_Å": 2.2, "work_function_eV": 3.5, "dipole_e_Å": 1.13}, "binding": {"value": {"quantity": "adsorption energy of the whole precursor, which is negative where it binds", "eV": {"r²SCAN+rVV10": -0.6, "optB88-vdW": -0.7, "rev-vdW-DF2": -0.48}, "agreement": "The slab's 3 methods with dispersion agree on the sign, and span 0.22 eV, or 37% of r²SCAN+rVV10's value."}, "held_by": "no bond or hydrogen bond, going by distances", "shortest_distances_Å": {"its O to an inhibitor's H": 2.42}, "height_of_its_Mo_above_the_undisturbed_layer's_highest_heavy_atom_Å": 2.2, "bader_charge_of_the_bound_molecule_e": -0.04}, "reactions": [{"sort": "scission of its Mo–CO bond", "equation": "Mo(CO)₆ → Mo(CO)₅* + CO*"}, {"sort": "an attack at a lone pair of the inhibitor's N", "equation": "[C₄H₄N]* + Mo(CO)₆ → [C₄H₄N]Mo(CO)₅* + CO"}], "rates": {"celsius": [150, 250, 350], "gas_pressure_Pa": 10, "log10_collisions_with_a_site_per_second": [4.2, 4.2, 4.1], "the_whole_molecule": {"vibrations": "estimated", "entropy_of_adsorption_J_per_mol_K_at_250_C_and_1_bar": -162, "desorption": {"log10_prefactor_per_second_at_250_C": 16.4, "arrhenius_activation_energy_eV_at_250_C": {"r²SCAN+rVV10": 0.48, "rev-vdW-DF2": 0.37, "optB88-vdW": 0.59}, "log10_rate_constant_per_second": {"r²SCAN+rVV10": [10.7, 11.8, 12.5], "rev-vdW-DF2": [12.0, 12.9, "at once"], "optB88-vdW": [9.4, 10.8, 11.6], "spread": [2.6, 2.1, null]}}, "log10_share_of_sites_taken_if_it_did_not_react": {"r²SCAN+rVV10": [-6.5, -7.6, -8.4], "rev-vdW-DF2": [-7.8, -8.7, -9.3], "optB88-vdW": [-5.2, -6.6, -7.5], "spread": [2.6, 2.1, 1.8]}}, "reactions": [{"equation": "Mo(CO)₆ → Mo(CO)₅* + CO*"}, {"equation": "[C₄H₄N]* + Mo(CO)₆ → [C₄H₄N]Mo(CO)₅* + CO, where the inhibitor's group is in square brackets", "vibrations": "estimated", "over_its_transition_state_from_the_bound_molecule": {"log10_prefactor_per_second_at_250_C": 11.7, "arrhenius_activation_energy_eV_at_250_C": {"r²SCAN+rVV10": 0.92, "rev-vdW-DF2": 0.96, "optB88-vdW": 0.93}, "log10_rate_constant_per_second": {"r²SCAN+rVV10": [0.7, 2.8, 4.3], "rev-vdW-DF2": [0.2, 2.4, 3.9], "optB88-vdW": [0.7, 2.8, 4.2], "spread": [0.5, 0.4, 0.4]}}, "log10_reverse_rate_constant_per_second": {"r²SCAN+rVV10": [6.2, 7.4, 8.2], "rev-vdW-DF2": [6.3, 7.5, 8.3], "optB88-vdW": [6.9, 7.9, 8.7], "spread": [0.7, 0.5, 0.5]}, "desorption_of_its_by_product": "at once", "log10_chance_that_a_colliding_molecule_reacts_before_it_leaves": {"r²SCAN+rVV10": [-9.9, -9.0, -8.2], "rev-vdW-DF2": [-11.8, -10.4, -9.5], "optB88-vdW": [-8.7, -8.0, -7.4], "spread": [3.1, 2.4, 2.1]}, "log10_rate_per_site_per_second_if_it_were_the_only_reaction": {"r²SCAN+rVV10": [-5.7, -4.8, -4.1], "rev-vdW-DF2": [-7.6, -6.3, -5.4], "optB88-vdW": [-4.5, -3.8, -3.3], "spread": [3.1, 2.5, 2.1]}}]}}, "run_times": ["annealing of the layer with the learned potential PET-MAD and D3(BJ), 2 runs (142 to 151 atoms): 292 to 348 s each on 16 vCPUs (AMD EPYC, Intel Xeon).", "search for the precursor's poses on the layer with the learned potential PET-MAD and D3(BJ), 2 runs (155 to 164 atoms): 656 to 760 s each on 16 vCPUs (AMD EPYC).", "search for the precursor's reaction in the layer with the learned potential PET-MAD and D3(BJ), 3 runs (155 to 164 atoms): 1,846 to 3,679 s each on 16 vCPUs (AMD EPYC, Intel Xeon).", "r²SCAN+rVV10 relaxation of a molecule in the DFT code, with the learned potential PET-MAD choosing the steps, 2 runs (2 to 13 atoms): 14 to 85 s each on 8 vCPUs (AMD EPYC).", "r²SCAN+rVV10 single point of a molecule in the DFT code, with a search for lower electronic states, 2 runs (2 to 13 atoms): 18 to 46 s each on 8 vCPUs (AMD EPYC).", "r²SCAN+rVV10 relaxation, with the learned potential PET-MAD choosing the steps, 10 runs (142 to 164 atoms): 106 to 2,114 s each on 16 vCPUs (AMD EPYC, Intel Xeon).", "anneals by molecular dynamics, and relaxations with a learned potential, and not DFT, 5 runs (155 to 164 atoms): 67 to 290 s each on one shared H100.", "r²SCAN+rVV10 single point, with a search for lower electronic states, 11 runs (142 to 164 atoms): 1,150 to 4,381 s each on 16 vCPUs (AMD EPYC, Intel Xeon).", "r²SCAN+rVV10 held relaxation, with the learned potential PET-MAD choosing the steps (164 atoms): 2,439 s on 16 vCPUs (Intel Xeon).", "r²SCAN+rVV10 search for a saddle in the DFT code, with the learned potential PET-MAD choosing the steps, 3 runs (155 to 164 atoms): 640 to 2,239 s each on 16 vCPUs (Intel Xeon).", "rev-vdW-DF2 single point, with a search for lower electronic states, 11 runs (142 to 164 atoms): 485 to 2,504 s each on 16 vCPUs (AMD EPYC, Intel Xeon).", "optB88-vdW single point, with a search for lower electronic states, 11 runs (142 to 164 atoms): 664 to 3,204 s each on 16 vCPUs (AMD EPYC, Intel Xeon).", "rev-vdW-DF2 single point of a molecule in the DFT code, with a search for lower electronic states, 2 runs (2 to 13 atoms): 12 to 25 s each on 8 vCPUs (AMD EPYC).", "optB88-vdW single point of a molecule in the DFT code, with a search for lower electronic states, 2 runs (2 to 13 atoms): 10 to 25 s each on 8 vCPUs (AMD EPYC)."]}